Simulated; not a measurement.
{"material": "amorphous In₇₄Hf₂₁Sn₅ oxide", "nominal_atomic_percent": {"Hf": 7.98, "In": 28.14, "O": 61.98, "Sn": 1.9}, "how_its_cells_were_made": "The learned potential PET-MAD-S 1.6 cooled 6 melts of about 100 atoms (starting temperature 4200 to 4300 K) at 92 to 820 K/ps, with its pressure corrected to DFT's, to 45% of their starting temperature, and then to 300 K in a few ps. VASP, in r²SCAN+rVV10 without spin, then relaxed each glass's atoms and volume at 0 K. Springs kept the hot anions from pairing. So fast a quench leaves more disorder than a real glass has, and the composition may really crystallise or unmix.", "cell": "Number 2 of 6. One cell's values scatter about the glass's.", "atoms_in_the_cell": {"Hf": 8, "In": 28, "O": 62, "Sn": 2}, "structure": {"method": "A learned potential's quench, last relaxed in r²SCAN+rVV10 by our DFT code.", "cubic_cell_side_angstrom": 10.975, "positions_angstrom": {"Hf": [[1.7, 9.55, 3.88], [3.1, 7.52, 1.68], [10.76, 8.13, 1.33], [5.16, 6.17, 4.05], [5.5, 8.85, 9.22], [6.74, 0.66, 8.55], [2.21, 6.62, 9.72], [10.76, 0.86, 3.66]], "In": [[9.51, 5.76, 10.67], [7.1, 7.69, 1.28], [7.65, 4.03, 1.78], [7.27, 0.75, 5.32], [0.19, 0.93, 0.21], [1.44, 6.13, 4.4], [2.1, 2.99, 4.6], [6.67, 3.87, 6.77], [3.7, 5.27, 6.97], [10.75, 3.96, 1.85], [2.98, 4.23, 1.49], [6.56, 5.89, 9.51], [8.76, 6.37, 4.39], [5.59, 2.87, 3.8], [9.99, 5.74, 7.53], [9.48, 3.68, 5.36], [4.98, 9.81, 3.4], [0.93, 0.83, 7.39], [3.28, 1.17, 1.7], [1.02, 3.51, 9.22], [4.0, 0.47, 6.4], [8.93, 2.94, 9.28], [10.64, 8.97, 6.4], [3.21, 8.49, 6.64], [2.99, 10.61, 9.61], [4.1, 2.88, 9.28], [6.9, 8.54, 6.29], [6.81, 0.62, 0.95]], "O": [[3.11, 9.38, 2.39], [8.98, 8.48, 5.25], [1.38, 8.12, 5.44], [2.39, 1.75, 6.19], [6.81, 6.99, 4.78], [9.15, 7.81, 10.84], [0.47, 10.64, 5.33], [7.55, 10.59, 6.99], [1.76, 0.61, 3.22], [7.71, 2.31, 7.75], [3.53, 8.51, 9.71], [5.23, 7.74, 2.52], [4.18, 6.93, 5.64], [2.46, 10.28, 7.6], [10.43, 1.77, 1.93], [2.16, 4.72, 5.74], [9.11, 4.49, 3.29], [1.49, 7.86, 0.25], [6.46, 7.43, 8.03], [2.6, 6.92, 7.82], [6.74, 9.7, 4.45], [0.35, 5.73, 9.4], [10.47, 3.68, 7.6], [1.31, 7.69, 2.85], [2.09, 0.15, 0.38], [3.32, 6.02, 3.02], [5.42, 4.54, 8.38], [6.94, 2.19, 2.28], [3.47, 9.85, 4.94], [7.42, 5.7, 0.54], [5.07, 9.52, 7.22], [8.85, 0.36, 4.05], [5.15, 10.83, 9.77], [10.55, 5.85, 5.38], [5.25, 1.02, 4.78], [1.35, 4.34, 3.1], [7.47, 9.78, 9.45], [8.27, 5.15, 6.26], [8.82, 7.62, 2.62], [3.36, 5.96, 0.29], [10.67, 1.78, 9.39], [5.08, 4.38, 5.44], [7.49, 2.79, 5.08], [8.43, 5.08, 8.98], [5.83, 7.53, 10.64], [10.64, 9.7, 2.86], [2.81, 4.55, 8.89], [5.11, 1.69, 7.79], [10.96, 2.43, 4.83], [6.0, 4.75, 2.91], [10.48, 10.34, 8.01], [4.15, 2.77, 0.37], [3.59, 2.81, 3.05], [9.78, 7.8, 7.96], [7.57, 9.77, 1.7], [5.03, 0.14, 1.82], [9.26, 3.71, 0.31], [10.44, 9.93, 0.02], [2.32, 1.69, 8.96], [10.67, 6.1, 1.37], [7.54, 1.5, 10.23], [1.28, 3.42, 0.4]], "Sn": [[8.56, 9.46, 3.47], [9.41, 9.25, 9.39]]}}, "density": {"method": "The volume that VASP's r²SCAN+rVV10 gave after the learned potential's quench.", "known_error": "It was 4% from the measured density (root mean square) in 45 oxide glasses and dense films.", "g_per_cm3": 7.38}, "thermal_conductivity": {"method": "Calculated by the harmonic theory of Allen and Feldman, in r²SCAN+rVV10 without spin, by our plane-wave PAW DFT code. That relaxed the cell's atoms again at its volume, to 0.003 eV/Å, and found its force constants by perturbation theory, at 500 eV and Γ. They were interpolated to 4×4×4 wavevectors, with the long-ranged forces of the Born charges. A mode's diffusivity sums its couplings to the others by the heat flux, and we gave that sum's delta function a Gaussian's standard deviation of 1 meV, which is four spacings of the lower half of the modes. The modes have Bose–Einstein statistics, and the structure is frozen at every temperature. Anharmonicity, the long free paths of sound waves, any electrons' heat and a film's interfaces are left out.", "known_error": "It usually reads low, and it failed its check on films. For about 55 bulk oxide glasses at room temperature, it gave a median 0.8 of the measured value, and 0.65 to 1.1 for eight in ten. About a quarter of those were measured as diffusivities, which we multiplied by our own heat capacities. For 19 oxide and nitride films the median was 0.8 too, but that range was 0.5 to 1.6, and it predicted the changes between one laboratory's films no better than assuming none. In–Zn and In–Ga–Zn oxides read 0.45 to 0.75, and no oxide of Hf or Zr could be checked. Other temperatures are nearly unchecked, and the cold values can be much lower still, as Si₃N₄'s was at 100 K.", "at_300_k_w_per_m_k": 0.808, "along_x_y_and_z_at_300_k_w_per_m_k": [0.739, 0.824, 0.861], "by_temperature_w_per_m_k": {"100 K": 0.438, "150 K": 0.582, "200 K": 0.686, "250 K": 0.758, "300 K": 0.808, "400 K": 0.869, "500 K": 0.902, "600 K": 0.921}}, "dielectric_response": {"method": "Perturbation theory in r²SCAN+rVV10 by our DFT code, on a shifted 2×2×2 mesh, with the ions' part from the harmonic modes at Γ. One soft mode can dominate that part in a cell.", "known_error": "These weren't themselves checked against measurements. In 356 oxide cells both constants were a median 2% above those of a method in VASP, whose static constant erred by about 25% against measured oxides. That one was 1.6 to 1.8 times too high for five of nine films with much La or Zr, and only 0.4 to 0.6 of the four highest measured constants, those of Nb₂O₅, SrTa₂O₆, LaLuO₃ and a bismuth borate.", "electronic_dielectric_constant": 4.37, "static_dielectric_constant": 16.6, "mean_born_charges_e": {"Hf": 4.79, "In": 3.3, "O": -2.24, "Sn": 4.01}}, "notes_on_the_results": {"remarks": ["2 of the 6 melts showed Bragg peaks at first, and ended amorphous only when cooled again, faster."]}, "run_times": ["r²SCAN+rVV10 relaxation, perturbation theory with a field and Allen–Feldman sums in our DFT code (100 atoms): 783 s on 16 vCPUs (AMD EPYC)."]}